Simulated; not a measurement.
{"material": "amorphous SiO₂/largely crystalline HfO₂ with an oxide layer of 75% Ge and 25% Ti", "family": "dipole layers between amorphous silica and largely crystalline hafnia", "design": {"dopant": "Ge", "codopant": "Ti", "share": 25}, "added_cations_1e14_per_cm2": {"Ge": 5.44, "Ti": 1.81}, "method": "Learned potentials made this structure. NEP89 quenched the two films, and PET-MAD relaxed them, and then, with every mass set to 25 u, melted the middle of the stack at 5000 K, held it at 3200 K for 4.5 ps, cooled it to 1400 K in 9 ps and then to 100 K, and relaxed it. r²SCAN at 500 eV (PAW, Γ point, dipole correction) then relaxed it for up to 12 steps, towards 0.12 eV/Å. Atoms tagged 0 stayed where the potentials put them, and those tagged 2 moved as one body. The undoped stacks' and crystalline oxides' values were calculated beforehand in the DFT code, with the same PAW files. A threshold shift is the vacuum step of a blank, which is the same stack with a layer of HfO₂, less this stack's.", "check_against_measurements": "This method missed its check: for six elements, differences between mean shifts were 0.32 V off, where 0.25 was allowed and predicting no change gives 0.44. That supports a large change's direction, and not its size. The other quantities are unchecked. No measured shift was compared for Ge. Measured with Ti alone, in other stacks: about +0.25 V for 1 nm of its oxide (Maeng et al., Applied Physics Letters 96, 082905, 2010).", "limits": "There is no silicon channel, gate metal or fixed charge, and the layer was put at the interface by hand. The potentials have no explicit long-range electrostatics. PET-MAD's energies favour large dipoles more than r²SCAN's do, so it probably exaggerates differences between layers. The slab's free faces can set its gap. The melt's height is fixed by an assumed volume for each oxide, which the added thickness mostly repeats.", "note": "This is one small glass. Its step scatters from glass to glass by 0.6 to 1.2 V, depending on the layer, so only the mean of many is a prediction. A state's shares are as the DFT code divides it among the atoms, and another division would give other shares.", "zero_of_the_shifts": "The blank only adds HfO₂ to HfO₂, which should shift nothing, yet its vacuum step lies 0.26 ± 0.05 V from that of the stack with no layer, for an unknown cause. So the zero of these shifts is unsure by about that much, and those from the blank were mostly more negative than the measured ones. This layer's mean shift is negative from the blank and positive from the stack with no layer, so the calculation doesn't show which way it moves a threshold.", "threshold_shift_of_all_cells_V": {"mean": -0.03, "standard_error": 0.064, "cells": 124, "mean_from_the_stack_with_no_layer": 0.237}, "r2SCAN": {"vacuum_step_hafnia_less_silica_eV": 0.045, "slab_gap_eV": 2.819, "highest_filled_state_shares": {"Si": 0.0, "O": 0.95, "Hf": 0.05, "Ge": 0.0, "Ti": 0.0}, "lowest_empty_state_shares": {"Si": 0.08, "O": 0.52, "Hf": 0.01, "Ge": 0.31, "Ti": 0.08}, "threshold_shift_V": -0.666, "largest_force_left_eV_per_angstrom": 0.141, "dopants": {"Ge": {"effective_coordination_number": 3.97, "oxygen_bond_angstrom": 1.754, "share_of_its_oxygens_on_Si": 0.38, "share_of_its_oxygens_on_Hf": 0.38}, "Ti": {"effective_coordination_number": 4.08, "oxygen_bond_angstrom": 1.852, "share_of_its_oxygens_on_Si": 0.33, "share_of_its_oxygens_on_Hf": 0.56}}, "Si_O_Si_bridges": 39, "oxygens_on_one_Si": 18, "O_O_bonds": 0}, "structure_from_the_learned_potentials": {"cell_angstrom": [10.5, 10.5, 30.0], "elements": "Si O O Si Si O O O O Si O O O Si O Si O Si O O O O Si O Si Si Si Si O O Si O O O Si Si Si Si O O O O Si O O O Si O O O O O O O O Si O O O O O O O O O Si O Si O Si O Si O O O Hf O O Hf O Hf Hf Hf O O Hf Hf O Hf O O O Hf O Hf O O O O O Hf Hf O O Hf O Hf O O O O O O Hf Hf O O Hf O O O O O Hf O Hf O O O Hf O Hf O O O Hf Hf O O Hf O O O O O O O Ge Ge Ge O O O Ti O O O O Ge Ge O Ge O O O O Ti O", "tags": "011110101110101011011100011100110011010010000101001111111101111000100001212211212121211222211211112122212211112111122122121122222212211212112121111111111111111111111111", "positions_angstrom": [[6.169, 8.598, 8.861], [9.524, 10.404, 12.925], [9.544, 3.005, 10.299], [9.081, 9.95, 11.435], [9.772, 5.846, 13.096], [3.147, 6.063, 7.102], [2.695, 7.956, 13.769], [7.966, 6.501, 6.358], [4.164, 5.574, 9.81], [7.388, 8.54, 15.852], [10.143, 4.833, 14.359], [3.481, 0.656, 8.521], [8.54, 6.876, 13.261], [1.668, 5.991, 7.792], [6.392, 5.453, 12.763], [1.436, 3.488, 6.492], [2.804, 7.44, 11.323], [2.787, 8.71, 12.28], [7.749, 8.847, 9.052], [0.871, 7.35, 15.382], [5.178, 0.978, 10.548], [2.71, 4.455, 11.941], [9.06, 3.06, 6.838], [9.16, 4.525, 7.483], [2.323, 1.757, 8.709], [9.068, 3.308, 11.813], [7.147, 6.801, 12.369], [1.713, 6.686, 14.14], [2.502, 4.258, 5.479], [5.231, 5.897, 5.702], [8.624, 7.705, 9.84], [5.282, 3.495, 11.005], [0.892, 1.212, 9.231], [1.892, 6.64, 9.272], [6.61, 9.5, 12.997], [0.19, 3.305, 14.294], [6.396, 6.218, 6.846], [3.46, 7.034, 9.904], [6.425, 4.864, 7.783], [9.197, 1.808, 7.872], [0.684, 6.578, 12.888], [5.918, 7.503, 7.701], [6.14, 3.351, 7.206], [2.119, 2.193, 7.157], [5.834, 2.175, 8.275], [2.891, 2.948, 9.617], [3.899, 4.96, 6.129], [6.106, 7.95, 12.869], [10.445, 3.09, 5.898], [4.702, 3.563, 6.457], [3.268, 10.366, 14.458], [4.11, 9.511, 11.875], [2.57, 5.361, 14.486], [10.019, 2.611, 12.974], [9.338, 4.9, 11.875], [4.558, 0.56, 11.968], [3.357, 1.546, 12.408], [9.192, 0.554, 10.275], [7.493, 2.953, 6.323], [3.568, 7.527, 16.196], [7.556, 6.894, 10.797], [9.653, 8.528, 10.804], [3.775, 7.926, 18.845], [9.209, 6.753, 8.689], [0.376, 6.528, 6.871], [5.028, 0.92, 8.94], [7.468, 9.365, 14.406], [9.854, 1.72, 9.354], [5.696, 10.062, 8.44], [9.309, 6.097, 7.241], [1.32, 4.409, 7.852], [5.709, 10.237, 19.85], [7.421, 10.195, 22.703], [5.892, 3.712, 20.907], [2.167, 2.459, 24.468], [5.672, 3.831, 22.993], [8.752, 9.388, 16.366], [3.113, 10.231, 17.097], [3.923, 6.414, 24.096], [1.519, 0.855, 19.466], [2.171, 3.829, 22.995], [2.301, 9.042, 15.752], [9.17, 9.081, 22.996], [4.809, 3.527, 13.799], [5.674, 5.269, 24.519], [7.514, 2.648, 20.213], [9.973, 5.173, 19.567], [7.42, 7.669, 22.512], [0.423, 6.416, 24.096], [0.418, 7.668, 22.511], [9.171, 7.71, 24.469], [5.712, 8.94, 20.87], [9.307, 0.266, 14.876], [5.673, 0.019, 24.518], [7.53, 5.328, 17.353], [0.823, 10.489, 14.969], [6.881, 9.55, 18.892], [1.149, 8.693, 17.594], [2.168, 7.709, 24.471], [9.165, 1.269, 20.094], [2.17, 9.08, 22.997], [7.423, 6.416, 24.095], [3.916, 7.668, 22.512], [7.494, 9.662, 11.667], [0.421, 1.166, 24.093], [0.421, 10.193, 22.705], [0.473, 2.196, 20.45], [5.926, 6.361, 17.894], [4.276, 2.749, 18.601], [2.259, 2.233, 16.816], [0.417, 2.417, 22.509], [1.174, 6.172, 19.878], [0.267, 3.252, 18.605], [7.665, 8.011, 20.341], [8.759, 10.418, 18.69], [9.171, 0.019, 24.519], [3.914, 2.417, 22.51], [4.003, 3.543, 20.324], [0.423, 4.945, 22.706], [2.172, 0.018, 24.52], [2.037, 3.493, 20.87], [5.668, 2.46, 24.464], [2.247, 8.848, 20.789], [2.905, 6.909, 20.456], [2.174, 5.268, 24.521], [3.922, 1.166, 24.094], [9.168, 2.46, 24.465], [3.921, 4.944, 22.706], [5.669, 7.71, 24.467], [9.171, 3.831, 22.993], [5.244, 1.601, 16.315], [7.422, 1.167, 24.092], [3.92, 10.193, 22.706], [9.38, 3.664, 20.873], [6.976, 3.878, 16.201], [5.67, 9.081, 22.995], [2.41, 9.66, 18.991], [7.417, 2.42, 22.509], [7.513, 1.56, 18.061], [9.997, 7.639, 17.039], [9.172, 5.269, 24.519], [8.971, 9.276, 20.846], [7.422, 4.946, 22.703], [3.988, 5.409, 19.899], [7.823, 1.473, 15.198], [9.035, 8.315, 18.594], [1.789, 2.864, 14.066], [4.794, 7.58, 17.39], [0.581, 2.166, 17.242], [6.039, 3.79, 12.521], [8.031, 7.057, 16.034], [5.742, 0.361, 13.095], [5.94, 8.709, 16.506], [3.858, 1.465, 17.43], [9.633, 5.755, 17.603], [10.122, 0.714, 17.371], [10.259, 2.564, 15.651], [6.278, 1.087, 20.452], [3.718, 4.096, 10.564], [3.123, 3.968, 13.553], [1.632, 9.844, 12.329], [6.906, 2.149, 16.503], [8.55, 6.281, 20.247], [7.556, 2.937, 12.297], [4.294, 0.102, 19.147], [4.759, 8.048, 9.711], [2.051, 0.671, 13.565], [7.878, 4.126, 18.835]]}, "structure_after_r2SCAN": {"cell_angstrom": [10.5, 10.5, 30.0], "elements": "Si O O Si Si O O O O Si O O O Si O Si O Si O O O O Si O Si Si Si Si O O Si O O O Si Si Si Si O O O O Si O O O Si O O O O O O O O Si O O O O O O O O O Si O Si O Si O Si O O O Hf O O Hf O Hf Hf Hf O O Hf Hf O Hf O O O Hf O Hf O O O O O Hf Hf O O Hf O Hf O O O O O O Hf Hf O O Hf O O O O O Hf O Hf O O O Hf O Hf O O O Hf Hf O O Hf O O O O O O O Ge Ge Ge O O O Ti O O O O Ge Ge O Ge O O O O Ti O", "tags": "011110101110101011011100011100110011010010000101001111111101111000100001212211212121211222211211112122212211112111122122121122222212211212112121111111111111111111111111", "positions_angstrom": [[6.169, 8.598, 8.861], [9.765, 10.573, 12.644], [9.705, 2.885, 10.507], [9.164, 9.981, 11.288], [10.029, 5.948, 13.216], [3.147, 6.063, 7.102], [3.095, 8.068, 13.804], [7.966, 6.501, 6.358], [4.135, 5.553, 9.856], [7.888, 8.942, 15.972], [10.382, 4.991, 14.502], [3.481, 0.656, 8.521], [8.707, 6.87, 13.31], [1.668, 5.991, 7.792], [6.446, 5.57, 12.791], [1.436, 3.488, 6.492], [2.829, 7.568, 11.318], [2.996, 8.797, 12.325], [7.749, 8.847, 9.052], [1.354, 7.739, 15.575], [5.289, 1.03, 10.522], [2.846, 4.521, 12.046], [9.06, 3.06, 6.838], [9.16, 4.525, 7.483], [2.323, 1.757, 8.709], [9.306, 3.355, 12.013], [7.296, 6.875, 12.467], [2.0, 6.961, 14.3], [2.502, 4.258, 5.479], [5.231, 5.897, 5.702], [8.654, 7.721, 9.836], [5.399, 3.548, 11.072], [0.892, 1.212, 9.231], [1.892, 6.64, 9.272], [6.818, 9.599, 13.071], [0.439, 3.474, 14.578], [6.396, 6.218, 6.846], [3.461, 7.027, 9.936], [6.425, 4.864, 7.783], [9.197, 1.808, 7.872], [0.86, 6.845, 13.134], [5.918, 7.503, 7.701], [6.14, 3.351, 7.206], [2.119, 2.193, 7.157], [5.834, 2.175, 8.275], [2.93, 2.931, 9.655], [3.899, 4.96, 6.129], [6.328, 8.05, 13.056], [10.445, 3.09, 5.898], [4.702, 3.563, 6.457], [3.546, 10.604, 14.535], [4.32, 9.576, 11.874], [2.78, 5.57, 14.616], [10.147, 2.674, 13.327], [9.76, 4.912, 12.0], [4.743, 0.634, 11.978], [3.568, 1.651, 12.399], [9.098, 0.494, 10.057], [7.493, 2.953, 6.323], [4.176, 7.947, 16.366], [7.664, 6.933, 10.878], [9.747, 8.554, 10.706], [4.372, 8.51, 19.024], [9.209, 6.753, 8.689], [0.376, 6.528, 6.871], [5.028, 0.92, 8.94], [7.794, 9.601, 14.415], [9.854, 1.72, 9.354], [5.696, 10.062, 8.44], [9.309, 6.097, 7.241], [1.32, 4.409, 7.852], [6.337, 10.829, 19.98], [8.074, 10.889, 22.947], [6.486, 4.351, 21.158], [2.82, 3.154, 24.712], [6.324, 4.525, 23.237], [9.284, 9.813, 16.268], [3.607, 10.729, 17.228], [4.576, 7.109, 24.34], [2.402, 1.536, 19.921], [2.824, 4.524, 23.239], [2.866, 9.348, 16.012], [9.823, 9.775, 23.24], [4.968, 3.653, 13.887], [6.326, 5.964, 24.763], [8.166, 3.328, 20.589], [10.608, 5.799, 19.772], [8.072, 8.363, 22.755], [1.076, 7.11, 24.34], [1.071, 8.362, 22.755], [9.824, 8.405, 24.713], [6.339, 9.641, 21.116], [9.558, 0.521, 14.568], [6.325, 0.714, 24.762], [8.105, 5.759, 17.527], [1.002, 10.924, 14.957], [7.499, 10.066, 19.087], [1.745, 9.088, 17.77], [2.821, 8.404, 24.715], [9.808, 1.964, 20.389], [2.823, 9.774, 23.241], [8.075, 7.11, 24.339], [4.568, 8.362, 22.756], [7.622, 9.67, 11.686], [1.074, 1.861, 24.337], [1.074, 10.888, 22.949], [1.162, 2.823, 20.706], [6.473, 6.776, 18.029], [4.852, 3.308, 18.799], [2.86, 2.747, 17.005], [1.07, 3.112, 22.753], [1.788, 6.812, 20.088], [0.92, 3.819, 18.848], [8.292, 8.646, 20.575], [9.396, 11.069, 19.013], [9.824, 0.713, 24.763], [4.567, 3.112, 22.754], [4.613, 4.156, 20.516], [1.075, 5.639, 22.95], [2.824, 0.713, 24.764], [2.673, 4.195, 21.118], [6.321, 3.155, 24.708], [2.886, 9.466, 20.963], [3.52, 7.528, 20.686], [2.826, 5.962, 24.764], [4.574, 1.861, 24.338], [9.821, 3.155, 24.709], [4.574, 5.638, 22.949], [6.321, 8.405, 24.711], [9.824, 4.526, 23.237], [5.868, 2.074, 16.544], [8.074, 1.862, 24.336], [4.573, 10.888, 22.95], [10.034, 4.362, 21.128], [7.661, 4.296, 16.324], [6.323, 9.776, 23.238], [2.923, 10.282, 19.166], [8.069, 3.114, 22.752], [8.381, 1.955, 17.955], [10.494, 8.209, 17.217], [9.825, 5.964, 24.763], [9.593, 9.935, 21.058], [8.075, 5.641, 22.947], [4.594, 6.024, 20.099], [8.268, 1.842, 15.128], [9.652, 8.983, 18.759], [2.005, 3.036, 14.175], [5.38, 8.051, 17.613], [1.207, 2.65, 17.53], [6.172, 3.892, 12.58], [8.527, 7.475, 16.201], [5.945, 0.462, 13.096], [6.496, 9.185, 16.714], [4.466, 1.984, 17.652], [10.163, 6.329, 17.825], [11.109, 1.072, 18.014], [10.695, 3.004, 16.084], [6.986, 1.724, 20.427], [3.783, 4.056, 10.648], [3.302, 4.173, 13.689], [1.869, 9.943, 12.462], [7.56, 2.562, 16.552], [9.161, 6.915, 20.407], [7.74, 3.123, 12.395], [4.92, 0.645, 19.244], [4.779, 8.026, 9.716], [2.296, 0.841, 13.625], [8.443, 4.621, 19.062]]}, "run_times": ["melt and quench of 2 cells with the learned potential PET-MAD, 64 runs (168 atoms): 2,478 to 6,967 s each on 4 vCPUs (AMD EPYC, Intel Xeon).", "r²SCAN relaxation, 127 runs (168 atoms): 91 to 1,007 s each on 16 vCPUs (AMD EPYC, Intel Xeon).", "HSE06 single point, 4 runs (168 atoms): 656 to 1,028 s each on 16 vCPUs (AMD EPYC, Intel Xeon)."]}